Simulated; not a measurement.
{"formula": "PdPtB", "space_group": "P2/m", "property": "orbital make-up of the electronic states", "method": {"name": "r²SCAN, with Löwdin's projections of the states", "program": "our DFT code", "known_error": "In our tests on 61 crystals, our DFT code and VASP agreed within 0.05 eV on a centre and 1 point on a share nine times in ten, but another choice of orbitals often changes a share by 10 to 60% of itself, and typically moves a centre by 0.1 eV, or by 0.3 for an early metal's d and 0.7 for a metal's p."}, "notes": ["Our DFT code projects the states on free atoms' orbitals, made orthogonal by Löwdin's method, and our own script averages over energy, so counts and shares are approximate.", "A shell's centre is the mean energy of the middle 80% of its filled states, over all its element's atoms, and its marks are the means around their 10% and 90% points. Its count includes its share of the bonds, so a formally empty shell has one too.", "Energies are from the Fermi level, and states are counted down to −12 eV, or −17 for B 2p. A shell may have gaps between its marks, so its centre is a mean and needn't be a level. Weight in a distant band can pull a mark far out, and the centre too.", "Densities of states are of both spins, and are converged to about 5%, except beside narrow peaks and in dips. Those at the Fermi level are averaged over about 0.1 eV, so beside a steep edge they take in its tail.", "The rest of the states lies in shells that aren't named, such as most elements' outer s, or in no orbital, as between the atoms. Most metals' empty p shells aren't projected on, so their neighbours' counts and shares take in part of that weight.", "These states are calculated without spin–orbit coupling, which would split Pt 5d."], "structure": {"cell": {"a": 4.523, "b": 3.205, "c": 5.346, "beta": 91.98}, "sites": [["Pd", "2m", 0.2549, 0, 0.6585], ["Pt", "2n", 0.2479, 0.5, 0.1609], ["B", "1a", 0, 0, 0], ["B", "1h", 0.5, 0.5, 0.5]], "relaxed_in": "r²SCAN", "starting_structure": "a calculated one from the Open Quantum Materials Database"}, "values": {"filled_shells": {"Pd 4d": {"electrons_per_atom": 9.2, "centre_eV": -3.34, "lower_mark_eV": -6.0, "upper_mark_eV": -1.5}, "Pt 5d": {"electrons_per_atom": 8.9, "centre_eV": -3.78, "lower_mark_eV": -6.7, "upper_mark_eV": -1.5}, "B 2p": {"electrons_per_atom": 2.4, "centre_eV": -5.04, "lower_mark_eV": -7.1, "upper_mark_eV": -1.3}}, "states_at_the_fermi_level_per_eV_per_atom": 0.24, "mean_states_per_eV_per_atom_in_ranges_from_the_fermi_level": {"−1.5 to 0 eV": 0.5, "−0.3 to 0 eV": 0.29, "0 to 0.3 eV": 0.22, "0 to 1.5 eV": 0.19}, "shares_at_the_fermi_level_percent": {"B 2p": 27, "Pt 5d": 26, "Pd 4d": 23, "the rest": 23}, "states_at_the_fermi_level_per_eV_per_atom_of_its_element": {"Pd 4d": 0.16, "Pt 5d": 0.19, "B 2p": 0.19}}, "ground_state": {"method": "r²SCAN", "program": "our DFT code", "energy_above_hull_meV_per_atom": 0, "magnetic_order": "none"}, "notes_on_the_results": {"notes": ["Within 1.5 eV of the Fermi level the density of states, per eV and atom and averaged over about 0.1 eV, is highest (1.54) at the lower end of that range. Within 1.5 eV of the Fermi level it is lowest (0.12) at +1.40 eV."]}, "run_times": {"this_property": ["Our DFT code, r²SCAN single point with density of states (6 atoms, 616 k-points, 3,600-point k-mesh for the density of states): 19 s on 16 vCPUs (AMD EPYC)."]}}